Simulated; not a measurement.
{"formula": "Sc3In", "space_group": "P6_3/mmc", "property": "sound speeds, the Debye temperature, and rough estimates of the thermal conductivity", "method": {"name": "Christoffel's equation for sound, starting from the crystal as relaxed in optB88-vdW", "program": "VASP 6.6.1", "run_in": "optB88-vdW", "by_quantity": ["Debye temperature, longitudinal speed of sound, transverse speed of sound: optB88-vdW, from the elastic constants"], "in_general": "The elastic constants, from strained cells in the ground state's own method, give the speeds and the Debye temperature. Cahill's model gives the conductivity of a glass, and Slack's formula a rough one for the crystal, with no scattering calculated and the anharmonicity guessed from Poisson's ratio. In our test on 51 measured crystals, with r²SCAN's elastic constants, Slack's was typically off by a factor of 2.6, either way. The ground state's own program gives the stresses. Our own scripts fit the elastic constants to them, and apply the published formulas."}, "values": {"longitudinal_sound_speed_of_a_polycrystal_in_km/s": 5.1, "shear_sound_speed_of_a_polycrystal_in_km/s": 2.94, "Debye_mean_of_the_sound_speeds_in_km/s": 3.26, "highest_sound_speed_in_any_direction_in_km/s": 5.16, "lowest_sound_speed_in_any_direction_in_km/s": 2.83, "acoustic_impedance_of_a_polycrystal_in_MRayl": 23.2, "Debye_temperature_from_the_elastic_constants_in_K": 343, "least_lattice_thermal_conductivity_at_300_K_by_Cahill's_model_in_W/(m_K)": 0.7, "lattice_thermal_conductivity_at_300_K_by_Slack's_formula_in_W/(m_K)": null}, "structure": {"cell": {"a": 6.362, "c": 5.192}, "sites": [["Sc", "6h", 0.8317, 0.6634, 0.25], ["In", "2c", "1/3", "2/3", 0.25]], "relaxed_in": "optB88-vdW", "starting_structure": "a measured one from the Crystallography Open Database"}, "notes_on_the_results": {"notes": ["Sound, from the elastic constants by VASP's optB88-vdW: in a polycrystal 5.10 km/s lengthwise and 2.94 in shear, from a bulk modulus of 66.1 GPa, a shear modulus of 39.4 GPa and a density of 4.56 g/cm³. Its acoustic impedance is 23.2 MRayl.", "The three waves' speeds in km/s are 5.04, 3.04 and 2.83 along a; 5.14, 3.04 and 3.04 along c. Over all directions they range from 2.83 to 5.16.", "Debye temperature: 343 K, from a mean speed of 3.26 km/s, which is over the single crystal's directions and weights the slowest waves most.", "Cahill's model gives 0.70 W/(m K) at 300 K for the conductivity that its lattice would have as a glass, which is roughly the least that it could have.", "In optB88-vdW it is a metal, whose electrons carry and scatter heat, so Slack's estimate is left out."]}, "run_times": {"this_calculation": ["The learned potential PET-OMat, finite-difference Hessian to precondition DFT's relaxation, 5 runs (8 atoms): 9 to 11 s each on 4 vCPUs (Intel Xeon), summing to 51 s.", "VASP, optB88-vdW relaxation in a fixed cell for the elastic constants, 5 runs (8 atoms, 1,573 k-points, spin-polarised): from 12 min (2 steps) to 81 min (3 steps) on 16 vCPUs, summing to 3.1 h.", "Together these used 50 vCPU-hours."]}}